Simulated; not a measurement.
{"formula": "KPb2LaBr8", "space_group": "P2/m", "property": "relaxed structure and formation energy", "method": {"name": "r²SCAN+rVV10", "program": "dft"}, "notes": ["A learned potential took the relaxation's first steps, and DFT finished it. No distortion of lower symmetry was looked for, except any that an order of spins or orbitals brings, so the crystal may be unstable against one.", "The values with spin–orbit coupling rest on a further run, with no atom moved. All the others leave it out. In our tests on four compounds of Pb, formation energies lay 0.12 eV per atom below measured enthalpies on average without the coupling, and 0.03 below with it.", "The hull is built from a list of measured and predicted phases of these elements, in the same method. Most of those were relaxed by a learned potential and then loosely by DFT, which in a few left the potential's cell as it was.", "Without spin–orbit coupling, which lowers free atoms of Tl, Pb, Bi and Po, the cohesive energy is too high.", "A label such as Br1 counts that element's sites, in the structure's order.", "The formation energy is relative to bcc K, fcc Pb, double hcp La and solid Br₂.", "Our list of phases has no other structure of this formula, so none was compared.", "Without spin–orbit coupling, the gap in r²SCAN+rVV10 of a halide of Tl or Pb is typically about 10% too narrow.", "With spin–orbit coupling a gap in r²SCAN+rVV10 is usually too narrow, so it needn't be nearer the real one than the gap without."], "structure": {"cell": {"a": 6.838, "b": 9.137, "c": 7.143, "beta": 90.54}, "sites": [["K", "1a", 0, 0, 0], ["Pb", "2l", 0.5, 0.2439, 0.5], ["La", "1b", 0, 0.5, 0], ["Br", "2m", 0.2556, 0, 0.63], ["Br", "2n", 0.2381, 0.5, 0.6545], ["Br", "4o", 0.2573, 0.269, 0.1458]], "relaxed_in": "r²SCAN+rVV10", "before_relaxation": {"source": "a calculated one from the Alexandria database", "space_group": "P2/m", "cell": {"a": 6.968, "b": 9.334, "c": 7.318, "beta": 90.77}, "sites": [["K", "1a", 0, 0, 0], ["Pb", "2l", 0.5, 0.245, 0.5], ["La", "1b", 0, 0.5, 0], ["Br", "2m", 0.2707, 0, 0.6382], ["Br", "2n", 0.2486, 0.5, 0.6696], ["Br", "4o", 0.2445, 0.2725, 0.1572]]}}, "values": {"formation_energy_eV_per_atom": -1.559, "energy_above_hull_meV_per_atom": 80, "cohesive_energy_eV_per_atom": 3.49, "band_gap_eV": 3.4, "gap_is_direct": true, "least_direct_gap_eV": 3.4, "density_g_per_cm3": 4.58, "volume_Å3_per_atom": 37.19, "magnetic_order": "none", "formation_energy_with_spin_orbit_eV_per_atom": -1.51, "band_gap_with_spin_orbit_eV": 2.81, "least_direct_gap_with_spin_orbit_eV": 2.81, "dimensions_of_bonding": 3, "is_polar": false, "nearest_neighbours_Å": {"La–Br": 2.93, "Pb–Br": 2.94, "K–Br": 3.18}, "neighbours": {"K": "6 Br (2 at 3.18 and 4 at 3.19 Å) [KBr₆ octahedron, angles 79 to 101°]", "Pb": "6 Br (2 at 2.94, 2 at 3.02 and 2 at 3.15 Å) [PbBr₆ octahedron, angles 81 to 97°]", "La": "6 Br (4 at 2.93 and 2 at 2.97 Å) [LaBr₆ octahedron]", "Br1": "2 Pb at 2.94 Å and 1 K at 3.18 Å", "Br2": "1 La at 2.97 Å and 2 Pb at 3.15 Å", "Br3": "1 La at 2.93 Å, 1 Pb at 3.02 Å and 1 K at 3.19 Å"}, "lowest_mixture_of_other_formulas": [{"formula": "KPb2Br5", "space_group": "P2_1/c", "share_of_atoms": 0.667, "formation_energy_eV_per_atom": -1.308, "structure_is_from": "the Materials Project"}, {"formula": "LaBr3", "space_group": "P6_3/m", "share_of_atoms": 0.333, "formation_energy_eV_per_atom": -2.301, "structure_is_from": "the Materials Project"}], "energy_above_that_mixture_meV_per_atom": 80}, "notes_on_the_results": {"notes": ["Through its 6 Br, Pb shares edges with 2 Pb, and corners with 4 La. Through its 6 Br, La shares corners with 8 Pb. That count leaves out K.", "No moments survive from a start with parallel spins.", "The band gap is direct, at the zone-boundary point k = (0.5, 0, 0). Here k is in the reciprocal axes of the conventional cell."], "on_the_method": {"known_error": "On compounds with a large volume per atom in our tests, it missed measured formation enthalpies by 0.06 eV per atom and volumes by 1.7% on average. Its competing phases and elements may have used any of our builds. Put on one zero, their energies agreed within 0.13 meV per atom in nine of ten, but about one magnetic run in fifty ended in another state."}}, "run_times": {"relaxation_and_ground_state": ["The learned potential PET-MAD, first guess at the structure, which DFT may not use (12 atoms): 12 s on 4 vCPUs (AMD EPYC).", "r²SCAN+rVV10 single point, 2 runs (12 atoms): 10 s (16 k-points) and 23 s (24 k-points, spin-polarised) on 4 vCPUs (Intel Xeon).", "r²SCAN+rVV10 relaxation, 2 runs (12 atoms): 9 s (96 k-points, 2 steps) and 19 s (24 k-points, 7 steps) on 16 vCPUs (Intel Xeon).", "r²SCAN+rVV10 single point with band energies, 2 runs (12 atoms, 24 k-points): 8 s (bands at 40 k-points) and 9 s (bands at 64 k-points) on 16 vCPUs (Intel Xeon).", "r²SCAN+rVV10 single point with band energies (12 atoms, 24 k-points, bands at 10 k-points): 14 s on 4 vCPUs (Intel Xeon).", "r²SCAN+rVV10+SOC single point with band energies, 2 runs (12 atoms, 16 k-points): 13 s (bands at 13 k-points) and 20 s (with a search for the band edges over many further k-points) on 16 vCPUs (Intel Xeon).", "Together these used 25 vCPU-minutes."]}}